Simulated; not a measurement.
{"title": "The residual resistivity of CoAl (CsCl type) with a long-range order of 0.75", "composition, at.%": {"Co": 50.0, "Al": 50.0}, "the perfect crystal": "CoAl (CsCl type), Pm-3m (221)", "series": ["The residual resistivity of CoAl (CsCl type) as it loses its order", "The residual resistivity of aluminides with a long-range order of about 0.75"], "method": "The Kubo–Greenwood formula, summed by our own script on the levels and velocities of plane-wave PAW DFT in VASP 6.6.1, in PBEsol, r²SCAN and LDA, all on structures that PBEsol relaxed at 400 eV on 2×2×2 k-points. Each method has one self-consistent run on each cell, on 8 other inequivalent k-points, at 400 eV, with a Gaussian smearing of 0.1 eV and the PBE PAW datasets Al and Co. The moments are collinear and began parallel, but were free to turn over, and no other magnetic order was tried. Each spin's resistivity is fitted alone, and the two are combined in parallel, as if no spin flipped. PBEsol comes first, since r²SCAN tends to overestimate metals' moments. Since weak moments are easily lost, each run's charge first settled without spin, and moments of 0.8 μB on each Co then had 20 steps of plain mixing, before Pulay's. The atoms' relaxation lacked that care, and may have had smaller moments or none. The perfect crystal was run without spin, though r²SCAN gives it moments in some of our other runs. A periodic cell conducts perfectly by itself, so each one's conductivity, as a mean over directions, was summed with an added scattering rate η of 0.1 to 0.5 eV (a Lorentzian's half width), and fitted to 1/(ρ + aη) + cη. The result is the cells' mean ρ, and the extrapolation is our own. The atoms are at rest, so it leaves out phonons, as well as grain boundaries, surfaces, spin–orbit coupling and localisation beyond the cell.", "structures found by": "Three supercells of different shapes each had 106 Co and 106 Al sites. In each, 13 random atoms of each element swapped places. The long-range order is 1 less the shares of each element's sites that hold the other, so that 0 is random. Each cell was shaken and relaxed on the learned potential PET-MAD, and PBEsol then relaxed its atoms and its cell. The disorder is frozen in, and wasn't annealed. We didn't calculate whether the crystal would hold so much, or would hold it in this form, so a real film may instead have other defects, clusters or a second phase.", "our tests": "We compared about 680 of our results with about 3 defects for each 100 sites, in PBEsol, with the dilute limit by another method and program, which they needn't match exactly. In hosts with ample carriers, about 530 defects with no spin gave a median of 0.99 times that limit, with four fifths between 0.78 and 1.22 times, and all between 0.3 and 2.5. Another 70 weak scatterers, whose limit is under 5 µΩ·cm, gave 0.8 to 2.3 times, and 34 that were run with spin 0.2 to 1.9. In semimetals and other hosts with few carriers, 46 gave 0.1 to 3.3 times. That leaves out the cases that we call unresolved and ten whose guests lay in another place, and no larger amount was compared. The functionals share these errors, so their spread is no bound on them.", "lab check": "This method narrowly passed its lab check on crystals. r²SCAN (or PBEsol, for three with moments) was off by a factor of 1.32 on average, where our limit for passing is 1.35, against the measured residual resistivities of 21 crystals with 2 to 26% of vacancies or solutes. It gave 0.6 to 1.3 times the measured value, but 3.5 times for one nitride whose perfect crystal is unstable. It put in the right order all ten pairs that differ only in amount, and whose measured values differ by over 20%. None had interstitials or exchanged atoms, and none was of NiAl, TiN, Ru, Mo, Rh or Ir.", "doubts": ["Some of these results are doubtful; see the notes after them."], "what failed in a cell": ["In r²SCAN: Its electrons didn't converge."], "results": {"PBEsol": {"the residual resistivity, in µΩ·cm": 128, "the same from each cell alone, µΩ·cm": [126, 131], "the same from η of 0.2 to 0.6 eV, µΩ·cm": 130, "the same for each spin alone, along the starting moments and against them, as a mean over the cells with spin, µΩ·cm": [160, 640], "the same for the perfect crystal, which should give zero, µΩ·cm": 3.5, "states at the Fermi level, per eV and atom": 0.71, "the perfect crystal's states there": 0.36, "energy over the perfect crystal, eV per atom": 0.188, "mean and largest size of an atom's moment, μB": [0.24, 1.74], "each cell's net moment and the sum of its atoms' moments' sizes, μB": [[51.4, 52.6], [50.1, 51.2]]}, "r²SCAN": {"the residual resistivity, in µΩ·cm": 94.9, "the same from each cell alone, µΩ·cm": [87.6, 102], "the same from η of 0.2 to 0.6 eV, µΩ·cm": 96.8, "the same for each spin alone, along the starting moments and against them, as a mean over the cells with spin, µΩ·cm": [110, 850], "the same for the perfect crystal, which should give zero, µΩ·cm": 3.5, "states at the Fermi level, per eV and atom": 0.38, "energy over the perfect crystal, eV per atom": 0.156, "mean and largest size of an atom's moment, μB": [0.45, 2.13], "each cell's net moment and the sum of its atoms' moments' sizes, μB": [[89.7, 97.0], [83.9, 92.4]]}, "LDA": {"the residual resistivity, in µΩ·cm": 140, "the same from each cell alone, µΩ·cm": [140, 140], "the same from η of 0.2 to 0.6 eV, µΩ·cm": 142, "the same for each spin alone, along the starting moments and against them, as a mean over the cells with spin, µΩ·cm": [200, 480], "the same for the perfect crystal, which should give zero, µΩ·cm": 3.2, "states at the Fermi level, per eV and atom": 0.84, "the perfect crystal's states there": 0.37, "energy over the perfect crystal, eV per atom": 0.201, "mean and largest size of an atom's moment, μB": [0.18, 1.62], "each cell's net moment and the sum of its atoms' moments' sizes, μB": [[36.8, 37.2], [36.6, 37.1]]}}, "the methods' range, as % of their mean": 37, "the relaxed cells, in PBEsol": {"density, g/cm³": 6.19, "the perfect crystal's density, g/cm³": 6.36, "swelling over the perfect crystal with as many sites, % by volume (unsure by 0.5 points or more)": 2.8, "the largest principal strain of any cell against the perfect crystal, at equal volumes, % (unsure by up to 2 points)": 0.4, "rms move of the atoms from their sites, Å": 0.1, "shortest and typical distance from an atom of the first element to the nearest of the second, Å": {"Al–Al": [2.47, 2.58], "Al–Co": [2.33, 2.4], "Co–Co": [2.33, 2.5]}}, "the first cell": {"vectors, Å": [[-2.851, 5.694, -11.423], [2.853, -11.342, -5.689], [-14.221, -2.826, 0.002]], "atoms, Å": [["Al", -12.78, -4.29, -12.83], ["Al", -12.79, -4.25, -10.0], ["Al", -12.63, -1.48, -12.76], ["Al", -12.82, -1.41, -9.99], ["Al", -12.76, -1.32, -7.18], ["Al", -14.23, -2.86, -5.67], ["Al", -12.76, -1.36, -4.23], ["Al", -10.02, -12.79, -7.06], ["Al", -12.81, 1.42, -10.03], ["Al", -9.96, -9.9, -12.84], ["Al", -9.99, -9.81, -10.02], ["Al", -10.0, -7.07, -15.71], ["Al", -10.0, -9.89, -7.09], ["Al", -9.89, -9.98, -4.22], ["Al", -10.04, -7.15, -12.94], ["Al", -9.91, -7.05, -7.19], ["Al", -11.44, -8.45, -5.63], ["Al", -9.8, -7.08, -4.28], ["Al", -10.01, -4.15, -12.92], ["Al", -10.03, -4.22, -9.9], ["Al", -10.0, -4.25, -7.1], ["Al", -9.91, -4.2, -4.32], ["Al", -11.26, -5.67, -2.71], ["Al", -9.97, -1.39, -10.01], ["Al", -9.99, -1.39, -7.14], ["Al", -9.91, -1.45, -4.34], ["Al", -9.87, -1.55, -1.37], ["Al", -10.06, 1.39, -7.24], ["Al", -7.07, -9.87, -10.01], ["Al", -7.09, -7.07, -15.65], ["Al", -8.38, -11.25, -8.4], ["Al", -7.12, -9.94, -4.34], ["Al", -7.15, -7.06, -9.78], ["Al", -7.08, -7.11, -7.09], ["Al", -7.14, -7.14, -4.33], ["Al", -7.2, -4.38, -12.95], ["Al", -8.62, -5.76, -11.37], ["Al", -7.12, -4.26, -9.81], ["Al", -7.09, -4.23, -7.13], ["Al", -7.17, -4.18, -4.36], ["Al", -10.05, 1.51, -12.73], ["Al", -7.27, -1.48, -12.83], ["Al", -7.32, -1.46, -9.92], ["Al", -7.18, -1.44, -7.08], ["Al", -7.14, -1.43, -4.32], ["Al", -7.19, -1.45, -1.37], ["Al", -7.29, 1.57, -9.97], ["Al", -7.13, 1.46, -7.12], ["Al", -4.31, -9.86, -10.01], ["Al", -4.26, -7.07, -15.69], ["Al", -4.17, -6.98, -12.93], ["Al", -4.3, -10.0, -4.38], ["Al", -5.84, -8.26, -11.57], ["Al", -4.2, -7.02, -9.92], ["Al", -4.25, -7.1, -7.13], ["Al", -4.24, -7.05, -4.4], ["Al", -4.11, -4.32, -12.82], ["Al", -4.18, -4.31, -9.89], ["Al", -4.27, -4.23, -7.12], ["Al", -4.23, -4.14, -4.32], ["Al", -5.75, -5.62, -2.8], ["Al", -5.57, -2.77, -14.33], ["Al", -5.68, -2.9, -11.38], ["Al", -4.08, -1.45, -10.01], ["Al", -4.2, -1.44, -7.0], ["Al", -4.21, -1.53, -1.38], ["Al", -5.78, 0.08, -11.54], ["Al", -4.18, 1.49, -10.07], ["Al", -5.65, -0.01, -8.59], ["Al", -4.25, 1.45, -7.01], ["Al", -4.21, 1.49, -4.34], ["Al", -5.65, 0.09, -2.76], ["Al", -4.34, 4.31, -10.08], ["Al", -1.46, -7.0, -12.76], ["Al", -4.18, -4.29, -15.82], ["Al", -1.4, -7.07, -9.96], ["Al", -1.43, -7.1, -7.09], ["Al", -1.33, -4.24, -12.85], ["Al", -1.39, -4.23, -9.97], ["Al", -1.4, -4.24, -7.1], ["Al", -1.43, -4.29, -4.28], ["Al", -4.21, 1.49, -12.93], ["Al", -1.44, -1.42, -12.84], ["Al", -1.39, -1.4, -10.0], ["Al", -1.47, -1.45, -7.21], ["Al", -1.54, -1.46, -4.18], ["Al", -1.42, -1.41, -1.43], ["Al", -15.58, -1.46, -10.05], ["Al", -1.41, 1.44, -7.13], ["Al", -1.47, 1.51, -4.2], ["Al", 1.41, -9.91, -7.11], ["Al", -15.57, 1.49, -10.1], ["Al", -2.8, 2.95, -8.56], ["Al", -12.7, -9.76, -12.74], ["Al", -1.4, -4.22, -15.69], ["Al", -12.78, -9.88, -9.96], ["Al", 1.37, -7.13, -7.18], ["Al", 1.33, -7.16, -4.18], ["Al", -12.76, -7.06, -10.02], ["Al", -12.88, -7.01, -7.17], ["Al", -12.94, -7.05, -4.21], ["Al", -15.7, -1.48, -12.8], ["Al", -12.73, -4.3, -7.18], ["Al", -12.75, -4.26, -4.24], ["Al", -12.85, -4.17, -1.38], ["Al", -12.8, -7.06, -15.67], ["Co", -14.18, -5.66, -14.26], ["Co", -14.19, -5.66, -11.42], ["Co", -14.2, -2.75, -14.3], ["Co", -14.18, -2.85, -11.44], ["Co", -14.21, -2.82, -8.52], ["Co", -14.22, -2.8, -2.89], ["Co", -14.21, 0.0, -11.5], ["Co", -14.29, 0.03, -8.56], ["Co", -14.2, 0.01, -5.69], ["Co", -14.22, 2.86, -11.46], ["Co", -11.34, -11.31, -8.53], ["Co", -11.39, -11.29, -5.67], ["Co", -11.41, -8.5, -14.3], ["Co", -11.35, -8.4, -11.4], ["Co", -9.91, -7.12, -9.92], ["Co", -11.39, -8.47, -8.51], ["Co", -11.38, -5.67, -14.26], ["Co", -11.3, -5.7, -11.43], ["Co", -11.37, -5.7, -8.57], ["Co", -11.38, -5.72, -5.65], ["Co", -9.89, -4.25, -1.41], ["Co", -11.36, -2.81, -14.29], ["Co", -9.92, -1.39, -12.82], ["Co", -11.34, -2.86, -11.38], ["Co", -11.4, -2.81, -8.54], ["Co", -11.43, -2.81, -5.7], ["Co", -11.35, -2.83, -2.83], ["Co", -11.37, 0.03, -11.39], ["Co", -9.95, 1.44, -10.0], ["Co", -11.4, 0.02, -8.63], ["Co", -11.38, 0.03, -5.68], ["Co", -11.39, 2.84, -11.33], ["Co", -6.95, -9.87, -7.1], ["Co", -8.52, -11.34, -5.78], ["Co", -8.54, -8.5, -14.3], ["Co", -7.24, -6.96, -12.9], ["Co", -8.5, -8.43, -11.42], ["Co", -8.51, -8.58, -8.5], ["Co", -8.53, -8.54, -5.74], ["Co", -8.61, -5.68, -14.33], ["Co", -8.56, -5.63, -8.52], ["Co", -8.52, -5.66, -5.72], ["Co", -8.47, -5.66, -2.83], ["Co", -8.51, -2.8, -14.32], ["Co", -8.51, -2.97, -11.4], ["Co", -8.59, -2.84, -8.51], ["Co", -8.56, -2.84, -5.76], ["Co", -8.53, -2.84, -2.88], ["Co", -8.53, 0.04, -11.42], ["Co", -8.54, 0.03, -8.53], ["Co", -8.56, 0.04, -5.73], ["Co", -8.57, 2.88, -11.43], ["Co", -8.6, 2.91, -8.47], ["Co", -5.69, -11.35, -8.57], ["Co", -4.33, -9.91, -7.1], ["Co", -5.71, -11.36, -5.73], ["Co", -5.65, -8.48, -8.56], ["Co", -5.66, -8.49, -5.69], ["Co", -5.63, -5.57, -14.28], ["Co", -5.69, -5.6, -11.4], ["Co", -5.66, -5.66, -8.52], ["Co", -5.7, -5.63, -5.67], ["Co", -7.2, 1.45, -12.9], ["Co", -4.44, -1.46, -12.77], ["Co", -5.65, -2.72, -8.61], ["Co", -5.69, -2.79, -5.71], ["Co", -4.31, -1.37, -4.21], ["Co", -5.72, -2.82, -2.86], ["Co", -5.71, 0.02, -5.68], ["Co", -1.43, -9.88, -7.1], ["Co", -5.68, 2.76, -11.42], ["Co", -5.64, 2.81, -8.57], ["Co", -2.83, -11.35, -5.77], ["Co", -2.86, -8.46, -11.41], ["Co", -2.84, -8.54, -8.55], ["Co", -2.83, -8.53, -5.69], ["Co", -1.44, -7.06, -4.25], ["Co", -2.78, -5.64, -14.3], ["Co", -2.8, -5.65, -11.36], ["Co", -2.79, -5.66, -8.5], ["Co", -2.84, -5.64, -5.72], ["Co", -2.91, -5.66, -2.84], ["Co", -2.89, -2.83, -14.25], ["Co", -2.8, -2.86, -11.42], ["Co", -2.82, -2.85, -8.55], ["Co", -2.81, -2.81, -5.69], ["Co", -2.87, -2.86, -2.83], ["Co", -2.86, -0.01, -11.44], ["Co", -2.87, 0.05, -8.56], ["Co", -2.78, 0.02, -5.69], ["Co", -2.92, 0.04, -2.82], ["Co", -2.81, 2.87, -11.42], ["Co", 0.02, -11.34, -5.75], ["Co", 0.06, -8.44, -11.43], ["Co", -0.04, -8.48, -8.53], ["Co", 0.0, -8.49, -5.7], ["Co", 0.03, -5.71, -14.26], ["Co", -12.79, -7.06, -12.84], ["Co", 0.03, -5.63, -11.39], ["Co", 0.0, -5.65, -8.55], ["Co", 0.03, -5.69, -5.69], ["Co", -0.05, -5.73, -2.81], ["Co", -14.22, -5.63, -8.57], ["Co", -0.01, -2.76, -5.69], ["Co", 0.03, -2.78, -2.84], ["Co", -0.03, -5.65, -17.09]]}, "notes_on_the_results": {"doubts": ["Its moments began parallel, and its electrons' spins never flip. Unaligned moments or spin–orbit coupling could raise the value, perhaps severalfold, as in r²SCAN one spin conducts 8 times as well as the other. r²SCAN tends to overestimate metals' moments.", "The methods differ by over 30%.", "It rests on only 2 of the three cells."]}, "run_times": ["relaxations with the learned potential PET-MAD, and not DFT, 4 runs (212 atoms): 36 to 64 s each on 4 vCPUs (AMD EPYC).", "PBEsol test for moments, in VASP, 4 runs (212 atoms): 1,683 to 4,461 s each on 32 vCPUs (AMD EPYC).", "PBEsol relaxation, in VASP, 10 runs (212 atoms): 513 to 14,882 s each on 32 vCPUs (AMD EPYC).", "r²SCAN single point with optical matrix elements, in VASP, 6 runs (212 atoms): 1,456 to 28,800 s each on 32 vCPUs (AMD EPYC, Intel Xeon).", "PBEsol single point with optical matrix elements, in VASP, 6 runs (212 atoms): 1,378 to 19,109 s each on 32 vCPUs (AMD EPYC, Intel Xeon).", "LDA single point with optical matrix elements, in VASP, 6 runs (212 atoms): 1,866 to 22,187 s each on 32 vCPUs (AMD EPYC, Intel Xeon)."]}